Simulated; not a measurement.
{"formula": "CaGe(SO4)3", "space_group": "R3c", "property": "refractive index and optical absorption", "method": {"name": "r²SCAN by independent particles, moved to HSE06's gap, without excitons, local fields, phonons or spin–orbit coupling", "program": "dft", "known_error": "In our tests on 54 crystals with direct gaps over 1.2 eV, it missed the refractive index measured below the gap by 3% on average, while Abbe numbers were about a quarter too high, and absorption near the edge was often only half the measured."}, "notes": ["The remaining notes are on the crystal's structure and ground state.", "The gap in r²SCAN is typically 20 to 30% too narrow, by our tests."], "caution": "The crystal's structure or ground state is in some doubt; see the notes after the results.", "values": {"refractive_index_at_long_wavelengths": 1.6, "electronic_permittivity": 2.57, "refractive_index_at_589_nm": 1.62, "birefringence_at_long_wavelengths": 0.0, "birefringence_at_589_nm": 0.0, "abbe_number": 66, "onset_of_direct_absorption_at_1_per_μm_eV": 5.37, "onset_above_band_gap_eV": 0.68, "onset_of_direct_absorption_at_10_per_μm_eV": 7.28, "direct_absorption_at_589_nm_per_μm": 0, "efficiency_of_an_ideal_solar_cell_0.5_μm_thick_by_direct_absorption_percent": 0.0}, "structure": {"cell": {"a": 8.476, "c": 21.963}, "sites": [["Ca", "6a", 0, 0, -0.001], ["Ge", "6a", 0, 0, 0.2189], ["S", "18b", 0.0976, 0.3621, 0.2888], ["O", "18b", 0.0347, 0.2869, 0.9809], ["O", "18b", 0.1233, 0.2034, 0.2712], ["O", "18b", 0.1349, 0.482, 0.238], ["O", "18b", 0.2439, 0.4512, 0.3381]], "relaxed_in": "r²SCAN", "starting_structure": "a calculated one from the Materials Project"}, "ground_state": {"method": "r²SCAN", "program": "dft", "energy_above_hull_meV_per_atom": 4, "magnetic_order": "none"}, "notes_on_the_results": {"notes": ["Every transition is moved up by 1.22 eV, which makes the least direct gap 4.70 eV, as in HSE06. That is also its band gap.", "The transition across r²SCAN's least direct gap, at Γ, is forbidden or nearly so: its Kane energy 2|p|²/m is under 0.01 eV. The first transition at that point whose mean Kane energy is 1 eV or more lies 1.97 eV higher.", "Direct absorption that is under 1 per μm, but can still matter in a thick piece, begins at the least direct gap of 4.70 eV.", "Some polarisation reaches 1 per μm at 5.18 eV, and at 5.60 eV all of them do, a spread of 0.42 eV. By axis, it is first reached at 5.60 eV across c and 5.18 eV along c.", "The onsets share the error of HSE06's gap. In our tests on crystals other than halides to which it gave 4 to 6 eV, HSE06 missed 14 measured band gaps by 0.4 eV on average, nearly always too narrow, and 28 edges of absorption by as much, either way.", "The remaining notes are on the crystal's structure and ground state.", "The crystal's relaxation moved far from the starting structure."]}, "run_times": {"this_property": ["HSE06 single point with band energies (34 atoms, 16 k-points, bands at 2 k-points): 30 s on 16 vCPUs (AMD EPYC).", "r²SCAN single point with independent-particle optics, 2 runs (34 atoms, 50 k-points): 46 s (1 k-point for the optics, 63 empty bands) and 13 min (109 empty bands, k·p interpolation between the k-points) on 4 vCPUs (AMD EPYC).", "Together these used 62 vCPU-minutes."]}}